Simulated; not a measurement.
{"formula": "KSnVTe4", "space_group": "Pm", "property": "magnetic ground state among collinear orders", "method": {"name": "r²SCAN+rVV10", "program": "dft", "known_error": "On insulators without a U in our tests, it told rightly whether a magnet has a net moment or is an antiferromagnet in 124 of 135, missed measured ordered moments by 0.4 μB on average, and gave an order to 9 of 22 that really have none. Its competing phases and elements may have used any of our builds. Put on one zero, their energies agreed within 0.13 meV per atom in nine of ten, but about one magnetic run in fifty ended in another state."}, "notes": ["The moments are spins alone, and a site's is that within a sphere whose radius is about 0.4 of its atom's shortest bond.", "A label such as Te1 counts that element's sites, in the structure's order.", "The values with spin–orbit coupling rest on a further run, with no atom moved and the spins started along c. All the others leave it out."], "caution": "Some of these results are doubtful; see the notes after them.", "structure": {"cell": {"a": 7.236, "b": 3.946, "c": 8.849, "beta": 107.95}, "sites": [["K", "1a", 0, 0, 0], ["Sn", "1b", 0.3326, 0.5, 0.4913], ["V", "1a", 0.8366, 0, 0.4915], ["Te", "1a", 0.2161, 0, 0.6908], ["Te", "1a", 0.4568, 0, 0.2943], ["Te", "1b", 0.7452, 0.5, 0.6789], ["Te", "1b", 0.9212, 0.5, 0.301]], "relaxed_in": "r²SCAN+rVV10", "starting_structure": "a calculated one, made by putting other elements into a structure from the Materials Project or the Crystallography Open Database and relaxing it with the learned potential PET-OMat"}, "values": {"magnetic_order": "antiferromagnetic", "kind_of_order_is_decided_in_this_method": true, "net_moment_μB_per_formula_unit": 0.0, "site_moments_μB": {"V": [1.94, -1.94], "Te1": [0.09, -0.09], "Te2": [0.09, -0.09]}, "with_spin_orbit": {"sizes_of_spin_moments_μB": {"V": 1.97}}, "without_it_on_the_same_k_points": {"sizes_of_spin_moments_μB": {"V": 1.94}}, "list_of_orders": [{"order": "the ground state's order (spins opposed in all of the V–V pairs at 3.96 Å, all at 7.23 Å and none at 8.83 Å)", "energy_meV_per_magnetic_atom": -15.7}, {"order": "spins opposed in all of the V–V pairs at 3.96 Å, all at 7.23 Å and all at 8.83 Å", "energy_meV_per_magnetic_atom": -9.4}, {"order": "parallel spins", "energy_meV_per_magnetic_atom": 0}, {"order": "spins opposed in none of the V–V pairs at 3.96 Å, none at 7.23 Å and all at 8.83 Å", "energy_meV_per_magnetic_atom": 0.1}]}, "ground_state": {"method": "r²SCAN+rVV10", "program": "dft", "energy_above_hull_meV_per_atom": 80}, "notes_on_the_results": {"notes": ["By their coarse meshes of k-points, the list's energies can be several meV off.", "Spins are opposed in all of the V–V pairs at 3.95 Å. The spins form alternating (110) layers, 3.4 Å apart.", "This is the lowest state found from nine collinear starts. The list's distances and energies, per V, are from rougher runs with fewer k-points, on the structure relaxed from parallel spins. With the two compared states relaxed and with the full k-points, this state lies 13.7 meV per V below parallel spins. The list leaves out further states, from +23 up.", "By our own fit to the orders' energies, the couplings compete. So a non-collinear order, which this search leaves out, may be lower.", "Calculated moments can open a gap as narrow as this crystal's in one that is really a metal, as r²SCAN's do in TaSe₂, though a real gap may also be wider."]}}